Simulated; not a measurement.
{"formula": "BaCaSn2", "space_group": "Cmcm", "property": "plasma frequency and Fermi velocity", "method": {"name": "r²SCAN", "program": "The DFT code and BoltzTraP2 26.3.1", "known_error": "In our tests on 28 metals, its plasma frequencies missed the measured ones by 13% in the median and were mostly too high, most of all in the magnets Fe and FeSn, at 1.7 and 2.6 times the measured."}, "notes": ["BoltzTraP2 interpolated the bands from 2380 irreducible k-points. The sums over the Fermi surface are at 300 K, without spin–orbit coupling. The plasma frequency is Drude's, unscreened. All electrons are taken to have one mean free path λ, which isn't calculated. Correlations that make electrons heavier are left out."], "values": {"plasma_frequency_eV": 1.77, "rms_fermi_velocity_1e5_m_per_s": 3.61, "resistivity_times_mean_free_path_1e-16_ohm_m2": 59.7, "lowest_plasma_frequency_eV": 1.58, "highest_plasma_frequency_eV": 1.96, "resistivity_times_mean_free_path_along_best_axis_1e-16_ohm_m2": 50.4, "resistivity_times_mean_free_path_along_worst_axis_1e-16_ohm_m2": 71.3}, "structure": {"cell": {"a": 5.262, "b": 13.88, "c": 7.507}, "sites": [["Ba", "4c", 0, 0.0578, 0.25], ["Ca", "4c", 0, 0.7827, 0.25], ["Sn", "8f", 0, 0.3939, 0.0558]], "relaxed_in": "r²SCAN", "starting_structure": "a calculated one from the Alexandria database"}, "ground_state": {"method": "r²SCAN", "program": "dft", "energy_above_hull_meV_per_atom": 35, "magnetic_order": "none"}, "notes_on_the_results": {"notes": ["The plasma frequency is 1.96 eV along a, 1.73 along b and 1.58 along c, with a root mean square of 1.77. On their own k-mesh, these sums have 0.31 states per eV and atom at the Fermi level.", "The resistivity times λ is 50.4 × 10⁻¹⁶ Ω m² along a, 61.2 along b and 71.3 along c, with a harmonic mean of 59.7."]}, "run_times": {"this_property": ["r²SCAN single point with band energies (8 atoms, 160 k-points, bands at 60 k-points): 23 s on 4 vCPUs (AMD EPYC).", "r²SCAN single point with band energies, 8 runs (8 atoms, 160 k-points): from 10 s (bands at 144 k-points) to 68 s (bands at 2,380 k-points) on 16 vCPUs (AMD EPYC), summing to 3.1 min.", "BoltzTraP2, band interpolation and Boltzmann transport, 5 runs (8 atoms, 6 bands): from 3 s (60 irreducible k-points) to 30 s (2,380 irreducible k-points) on 4 vCPUs, summing to 45 s.", "Together these used 54 vCPU-minutes."]}}